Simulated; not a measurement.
{"formula": "CoAuS2", "space_group": "P6_3/mmc", "property": "band gap", "method": {"name": "HSE06, without phonons or spin–orbit coupling, but for the values that name the coupling", "program": "dft", "known_error": "In our tests on eight compounds of Cr, Fe, Co or Ni without moments, HSE06's gap was always wider than the measured one, by 0.5 to 2.3 eV, about as much as it lay above plain r²SCAN's."}, "notes": ["If this gap lies between the filled and the empty d levels of Co, HSE06 may overstate it, since in pyrite it sets such levels over 1 eV farther apart than GW does (Zhang and Jiang, 2021, Front. Chem. 9, 747972).", "HSE06's band edges were sought on its k-mesh, at points where the ground state's bands lie at or near their edges, and where its own levels pointed to a narrower gap. So a place that symmetry doesn't fix is usually taken from those bands, and is only rough.", "The change that spin–orbit coupling makes to the gap is from HSE06 made self-consistent with it.", "Coordinates of k are in the reciprocal axes of the conventional cell."], "values": {"band_gap_eV": 1.27, "gap_type": "indirect", "valence_top_at": "Γ", "conduction_bottom_at": "near k = (0.33, 0, 0)", "least_direct_gap_eV": 2.33, "least_direct_gap_at": "near k = (0.25, 0, 0)", "band_gap_with_spin_orbit_eV": 1.17, "least_direct_gap_with_spin_orbit_eV": 2.31}, "structure": {"cell": {"a": 3.356, "c": 13.816}, "sites": [["Co", "2a", 0, 0, 0], ["Au", "2c", "1/3", "2/3", 0.25], ["S", "4f", "1/3", "2/3", 0.0825]], "relaxed_in": "r²SCAN", "starting_structure": "a calculated one from the Alexandria database"}, "ground_state": {"method": "r²SCAN", "program": "dft", "energy_above_hull_meV_per_atom": 0, "band_gap_eV": 0.55, "band_gap_with_spin_orbit_eV": 0.44, "magnetic_order": "none"}, "run_times": {"this_property": ["HSE06 single point with band energies, 2 runs (8 atoms): 11 s (50 k-points, bands at 2 k-points) and 26 s (128 k-points, bands at 4 k-points) on 16 vCPUs (AMD EPYC).", "HSE06+SOC single point with band energies (8 atoms, 50 k-points, bands at 2 k-points): 51 s on 16 vCPUs (AMD EPYC).", "Together these used 23 vCPU-minutes."]}}